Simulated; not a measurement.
{"formula": "Y3MoC3", "space_group": "Cmcm", "property": "relaxed structure and formation energy", "method": {"name": "r²SCAN", "program": "dft", "known_error": "On alloys and other crystals with few anions or none in our tests, it missed measured formation enthalpies by 0.05 eV per atom and volumes by 1.5% on average. Its competing phases and elements may have used any of our builds. Put on one zero, their energies agreed within 0.13 meV per atom in nine of ten, but about one magnetic run in fifty ended in another state."}, "notes": ["A learned potential took the relaxation's first steps, and DFT finished it. No distortion of lower symmetry was looked for, except any that an order of spins or orbitals brings, so the crystal may be unstable against one.", "The hull is built from a list of measured and predicted phases of these elements, in the same method. Most of those were relaxed by a learned potential and then loosely by DFT, which in a few left the potential's cell as it was.", "In our tests the cohesive energies of 22 transition metals missed by 0.4 eV per atom on average, and a compound carries its elements' errors in proportion.", "The states at the Fermi level are averaged over about 0.1 eV.", "A label such as Y1 counts that element's sites, in the structure's order.", "The formation energy is relative to hcp Y (ferromagnetic in r²SCAN, unlike the real metal; the moments lower that metal by about 40 meV per Y atom), bcc Mo and graphite.", "Our list of phases has no other structure of this formula, so none was compared."], "caution": "Some of these results are doubtful; see the notes after them.", "values": {"formation_energy_eV_per_atom": -0.46, "energy_above_hull_meV_per_atom": 0, "cohesive_energy_eV_per_atom": 6.29, "band_gap_eV": 0.0, "states_at_fermi_level_per_eV_per_atom": 0.34, "unenhanced_sommerfeld_coefficient_mJ_per_K2_per_mol_of_atoms": 0.8, "density_g_per_cm3": 5.5, "volume_Å3_per_atom": 17.21, "magnetic_order": "ferromagnetic", "kind_of_order_is_decided_in_this_method": false, "net_moment_μB_per_formula_unit": 0.49, "dimensions_of_bonding": 3, "is_polar": false, "nearest_neighbours_Å": {"Mo–C": 1.95, "Y–C": 2.48}, "neighbours": {"Y1": "5 C (1 at 2.48, 2 at 2.58 and 2 at 2.60 Å), 2 Mo at 3.32 Å and 10 Y at 3.46 to 3.60 Å", "Y2": "5 C at 2.50 to 2.88 Å, 3 Mo (1 at 3.23 and 2 at 3.30 Å) and 6 Y at 3.46 to 3.60 Å", "Mo": "3 C (1 at 1.95 and 2 at 1.97 Å) and 8 Y (2 at 3.23, 4 at 3.30 and 2 at 3.32 Å) [MoC₃ trigonal plane]", "C1": "1 Mo at 1.95 Å and 5 Y (1 at 2.48, 2 at 2.51 and 2 at 2.58 Å)", "C2": "1 Mo at 1.97 Å and 5 Y at 2.50 to 2.88 Å"}, "lowest_mixture_of_other_formulas": [{"formula": "Y5Mo2C7", "space_group": "Cmmm", "share_of_atoms": 0.4, "formation_energy_eV_per_atom": -0.471, "structure_is_by_analogy": true}, {"formula": "Y2C", "space_group": "R-3m", "share_of_atoms": 0.3, "formation_energy_eV_per_atom": -0.418, "structure_is_from": "the Materials Project"}, {"formula": "Y2Mo2C3", "space_group": "C2/m", "share_of_atoms": 0.3, "formation_energy_eV_per_atom": -0.446, "structure_is_by_analogy": true}], "energy_above_that_mixture_meV_per_atom": -13}, "structure": {"cell": {"a": 8.82, "b": 10.583, "c": 5.161}, "sites": [["Y", "4c", 0, 0.1105, 0.25], ["Y", "8g", 0.2157, 0.3838, 0.25], ["Mo", "4c", 0, 0.6917, 0.25], ["C", "4c", 0, 0.8757, 0.25], ["C", "8g", 0.2056, 0.6198, 0.25]], "relaxed_in": "r²SCAN", "before_relaxation": {"source": "a calculated one from the Alexandria database", "space_group": "Cmcm", "cell": {"a": 8.868, "b": 10.562, "c": 5.157}, "sites": [["Y", "4c", 0, 0.1097, 0.25], ["Y", "8g", 0.2171, 0.3831, 0.25], ["Mo", "4c", 0, 0.6901, 0.25], ["C", "4c", 0, 0.8758, 0.25], ["C", "8g", 0.2076, 0.6206, 0.25]]}}, "notes_on_the_results": {"notes": ["Through its 5 C, Y1 shares edges with 8 Y, and corners with 4 Y (Y–C–Y 78 to 174°) and 5 Mo. Through its 5 C, Y2 shares edges with 7 Y and 1 Mo, and corners with 6 Y (Y–C–Y 78 to 176°) and 3 Mo. Through its 3 C, Mo shares edges with 2 Y, and corners with 11 Y.", "The relaxed crystal is itself among the listed phases, one from Alexandria.", "The magnetic order is undecided, since a rougher run with opposed spins, which are slight within the atomic spheres, ended near or below parallel spins and wasn't followed up. DFT often gives a metal weak moments that the real one lacks, so this one's may not be real."]}, "run_times": {"relaxation_and_ground_state": ["The learned potential PET-MAD, first guess at the structure, which DFT may not use (14 atoms): 13 s on 4 vCPUs (AMD EPYC).", "r²SCAN single point, 7 runs (14 atoms): from 9 s (128 k-points, light settings) to 29 s (128 k-points, spin-polarised, light settings) on 4 vCPUs (AMD EPYC), summing to 2.3 min.", "r²SCAN single point, 4 runs: from 9 s (14 atoms, 360 k-points) to 22 s (28 atoms, 64 k-points, spin-polarised, light settings) on 16 vCPUs (AMD EPYC), summing to 63 s.", "r²SCAN relaxation, 2 runs (14 atoms, 180 k-points): 11 s (4 steps) and 23 s (spin-polarised, 6 steps) on 16 vCPUs (AMD EPYC).", "r²SCAN single point with band energies (14 atoms, 360 k-points, bands at 171 k-points, spin-polarised): 27 s on 16 vCPUs (AMD EPYC).", "Together these used 43 vCPU-minutes."]}}